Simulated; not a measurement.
{"property": "adsorption energy", "adsorbate": "CH4", "adsorbate_name": "methane", "adsorbate_formula": "CH4", "surface": "bare Ir(111)", "series": ["Adsorption of the hydrides of C, N, O and F on bare Ir(111), changing the element", "Adsorption of the fluoromethanes on bare Ir(111), changing the number of F", "Adsorption of CHx on bare Ir(111), changing the number of H", "Adsorption of compounds of C on bare Ir(111), changing the ligands", "Adsorption of the compounds MH4 on bare Ir(111), changing the central atom M", "Adsorption of CH4 on the close-packed faces of bare metals, changing the metal"], "definition": "The energy of the slab with one adsorbate, less those of the relaxed clean slab and the free adsorbate, so that a negative one means binding. It has no zero-point, thermal or spin–orbit term.", "method": "Plane-wave PAW DFT, with a dipole correction and Gaussian smearing of 0.2 eV, extrapolated to none. r²SCAN+rVV10 relaxed the slabs at a cutoff of 570 eV with a shifted 2×2 mesh, and their energies are single points with a shifted 3×3 mesh. rev-vdW-DF2 and vdW-DF2 each relaxed the lowest structure and its references again, with no search of its own (so a looser form may be lower in it) and with the slab scaled to its own lattice, at 510 eV (570 for vdW-DF2). The free adsorbate is in a box, at Γ with 0.01 eV of smearing. The DFT code's cutoffs are the middle of a smooth edge, and its single points have its search for lower electronic states. The slab's runs have no spin.", "slab": "The slab was cut from the bulk crystal, with 4 atomic layers. The lowest 2 are held at the bulk's places. Its cell has 64 Ir, and one adsorbate on one side, which is 0.98 per nm².", "search": "The learned potential PET-MAD with D3 and another learned potential proposed poses from 208 starts and 48 further moves. DFT took a few steps in 10 trials, and went on to relax 4. The search was for the whole molecule, and didn't look for its reactions, whose products may lie much lower. Starts were put in contact, so a barrier may lie between the gas and a structure here.", "known_errors": "Against 16 measured energies of NH₃ and small organic molecules on Cu, Ag, Au and Pt, r²SCAN+rVV10 failed our check. It missed them by 0.22 eV on average (31% of their mean), always binding too strongly, and changes between like cases by 0.22 eV (42%). The other methods' errors in the energies were 11% in rev-vdW-DF2, 34% in vdW-DF2 and 55% in RPBE (4 cases). Against the RPA on its own structures, on Cu, Ru, Mo and TiN, r²SCAN+rVV10 bound molecules more strongly by 0.42 eV on average (44%, in 38 cases), and atoms and radicals by 0.45 eV (12%, in 17). rev-vdW-DF2 did so by 21% and 13%. In 70 random cases, two searches that were at least as thorough as this one differed by over 0.05 eV in five (by up to 1.2 eV, or about 50%), and in a sixth only one of them found a minimum with the molecule whole. So a lower structure is missed in a few per cent or more. In 25 cases, 1.3 to 2 times the area moved the energy by 0.02 eV on average (1%), and 0.19 at most. On ten metallic faces two more held layers moved CO's and O's energies by 0.06 eV on average (2%), and by 0.13 at most. ", "adsorption_energy_eV": {"r²SCAN+rVV10": -0.19, "rev-vdW-DF2": -0.13, "vdW-DF2": -0.14}, "agreement": "The 3 functionals agree on the sign. They span 0.06 eV, or 32% of r²SCAN+rVV10's value.", "in_r²SCAN+rVV10": {"geometry": {"about": "A bond here is a distance within 0.4 Å of the sum of two covalent radii, or 0.3 Å with H.", "binding": "No atom of it is within bonding distance of the surface, and it has no ordinary hydrogen bond.", "pair_that_comes_nearest_to_a_bond_ang": {"adsorbate H to surface Ir": 2.88}, "height_of_its_lowest_C_over_the_outermost_Ir_ang": 3.43, "its_most_changed_bonds_free_and_adsorbed_ang": {"C–H": [[1.087, 1.093], [1.087, 1.089], [1.088, 1.089], [1.088, 1.089]]}, "largest_move_in_the_slab_but_for_H_ang": {"Ir": 0.0}, "shortest_distance_to_its_periodic_images_ang": 9.08}, "parts_of_the_energy_eV": {"straining_the_slab": 0.0, "straining_the_adsorbate": 0.0, "joining_the_two_in_those_shapes": -0.19}, "rVV10's_term_within_the_whole_eV": -0.14, "bader_charges_e": {"net_on_the_adsorbate's_atoms": -0.01}, "dipole_of_the_free_adsorbate_debye": 0.0, "work_function_clean_and_covered_eV": [5.63, 5.5], "d_band_centre_of_the_clean_site_from_the_fermi_level_eV": {"Ir": -2.32}, "vibrations": {"about": "Harmonic and unscaled. The slab is fixed. Modes against the surface are rough, and those under 100 cm⁻¹ aren't listed.", "free_per_cm": [3151, 3149, 3149, 3031, 1561, 1561, 1326, 1325, 1325], "adsorbed_per_cm": [3135, 3127, 3095, 2995, 1539, 1532, 1314, 1313, 1300, 130, 111], "change_of_zero_point_energy_on_adsorption_eV": 0.01}, "structure": {"about": "In Å, from the slab's nearest atom, with z along the outward normal.", "cell_ang": [[10.844, 0.0, 0.0], [-5.422, 9.391, 0.0], [0.0, 0.0, 24.0]], "adsorbate": ["C 0.83 0.39 3.43", "H -0.04 0.02 2.88", "H 1.71 -0.20 3.16", "H 0.63 0.29 4.50", "H 1.00 1.44 3.18"], "nearest_atoms_of_the_slab": ["Ir 0.00 0.00 0.00", "Ir 2.71 0.00 0.00", "Ir 1.36 2.35 0.00", "Ir 1.36 -2.35 0.00", "Ir -2.71 0.00 0.00", "Ir -1.35 2.35 0.00", "Ir -1.35 -2.35 0.00", "Ir 4.07 -2.35 0.00", "Ir 4.07 2.35 0.00", "Ir 0.00 4.70 0.00"]}}, "as_the_other_functionals_relaxed_it": {"rev-vdW-DF2": {"lattice_longer_by_percent": 0.6, "distance_from_its_H_to_Ir_ang": 3.05}, "vdW-DF2": {"lattice_longer_by_percent": 4.0, "distance_from_its_H_to_Ir_ang": 3.42}}, "orbital_levels_from_the_vacuum_eV": {"about": "An empty level within 1.2 eV of the vacuum is left out.", "r²SCAN+rVV10": {"free_adsorbate": {"highest_filled": -9.78}}}, "runs_below": "They are those on the slab with its adsorbate, and any that ran out of memory. The references' had like inputs, and are left out with their warnings. The first steps were stopped after six on purpose, which the DFT code can call a failure.", "run_times": ["relaxations with a learned potential, and not DFT (69 atoms): 14 s on one shared H100.", "search for poses with the learned potential PET-MAD-S 1.6.0 and D3 (69 atoms): 747 s on 16 vCPUs (AMD EPYC).", "r²SCAN+rVV10 first steps from several poses in the DFT code, 3 runs (69 atoms): 663 to 1,076 s each on 8 vCPUs (AMD EPYC).", "r²SCAN+rVV10 relaxation, 2 runs (69 atoms): 66 to 109 s each on 8 vCPUs (AMD EPYC).", "r²SCAN+rVV10 forces at displaced structures, for vibrations, in the DFT code (69 atoms): 3,593 s on 8 vCPUs (Intel Xeon).", "r²SCAN+rVV10 single point, 4 runs (69 atoms): 482 to 706 s each on 8 vCPUs (AMD EPYC, Intel Xeon).", "rev-vdW-DF2 relaxation (69 atoms): 180 s on 8 vCPUs (Intel Xeon).", "rev-vdW-DF2 single point (69 atoms): 138 s on 8 vCPUs (AMD EPYC).", "vdW-DF2 relaxation (69 atoms): 454 s on 8 vCPUs (AMD EPYC).", "vdW-DF2 single point (69 atoms): 137 s on 8 vCPUs (AMD EPYC)."]}